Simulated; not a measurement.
{"formula": "RaNiCm2O5", "space_group": "Immm", "property": "orbital make-up of the electronic states", "method": {"name": "r²SCAN+U (U = 2.4 eV on Ni), with Löwdin's projections of the states", "program": "our DFT code", "known_error": "In our tests on eleven compounds of Cr to Ni, VASP's U, which acts on other orbitals than our DFT code's, gave the d states 1 to 9 points more of the valence edge, in one made the lowest empty state another band's, and moved the d states' centre up by up to 0.4 eV and the anion's p down by up to 0.6 in the five where those were compared, while another choice of orbitals often changes a share by 10 to 60% of itself."}, "notes": ["Our DFT code projects the states on free atoms' orbitals, made orthogonal by Löwdin's method, and our own script averages over energy, so counts and shares are approximate.", "A shell's centre is the mean energy of the middle 80% of its filled states, over all its element's atoms, and its marks are the means around their 10% and 90% points. Its count includes its share of the bonds, so a formally empty shell has one too.", "What a shell has below the lowest energy that is counted, as in the 2s bands of N, O and F, is left out, so its count can be short.", "Energies are from the valence-band top, and states are counted down to −12 eV. A shell may have gaps between its marks, so its centre is a mean and needn't be a level. Weight in a distant band can pull a mark far out, and the centre too.", "The U lowers the filled states of the shell that it acts on and raises the empty ones, so these figures depend on its size.", "In reality the 5f states of Cm are much changed by spin–orbit coupling and by correlation, which are left out, so their figures are only a rough guide.", "The shares of the highest filled and the lowest empty state are means over any states that are degenerate with them. Those within 0.3 eV can differ, since a flatter band nearby can outweigh that state.", "The rest of the states lies in shells that aren't named, such as most elements' outer s, or in no orbital, as between the atoms. Most metals' empty p shells aren't projected on, so their neighbours' counts and shares take in part of that weight.", "The empty d shell of Ra is projected on for the shares, and not for the counts.", "The d shells of Ra and Cm are wide enough to take in part of the neighbours' states, so their weight in the filled states can be too high.", "The remaining notes are on the crystal's structure and ground state.", "Nearly all the compounds of Cm and Ra from which the hull is built are copies of like elements' compounds, so a missing competing phase is likelier than usual.", "In our tests on oxides, the gap in r²SCAN with a U missed measured ones by 0.5 eV on average, and was about as often too wide as too narrow.", "With spin–orbit coupling a gap in r²SCAN+U is usually too narrow, so it needn't be nearer the real one than the gap without.", "r²SCAN+U can choose the wrong magnetic order, or give one to a crystal that really has none."], "values": {"filled_shells": {"Ni 3d": {"electrons_per_atom": 8.2, "centre_eV": -3.21, "lower_mark_eV": -5.3, "upper_mark_eV": -1.1}, "Cm 6d": {"electrons_per_atom": 1.3, "centre_eV": -3.15, "lower_mark_eV": -5.5, "upper_mark_eV": -1.4}, "Cm 5f": {"electrons_per_atom": 7.1, "centre_eV": -1.04, "lower_mark_eV": -2.4, "upper_mark_eV": -0.4}, "O 2p": {"electrons_per_atom": 5.0, "centre_eV": -2.56, "lower_mark_eV": -4.5, "upper_mark_eV": -0.7}}, "shares_within_0.3_eV_of_the_valence_band_top_percent": {"Cm 5f": 47, "O 2p": 41, "Ni 3d": 7, "Cm 6d": 2, "Ra 6d": 1, "the rest": 2}, "shares_within_0.3_eV_of_the_conduction_band_bottom_percent": {"Ra 6d": 36, "Cm 6d": 35, "Cm 5f": 13, "O 2p": 9, "Ni 3d": 1, "the rest": 6}, "shares_of_the_highest_filled_state_percent": {"O 2p": 48, "Cm 5f": 40, "Ni 3d": 9, "Cm 6d": 2, "the rest": 1}, "shares_of_the_lowest_empty_state_percent": {"Ra 6d": 44, "Cm 6d": 33, "Cm 5f": 11, "O 2p": 6, "the rest": 5}}, "structure": {"cell": {"a": 3.859, "b": 5.953, "c": 11.654}, "sites": [["Ra", "2a", 0, 0, 0], ["Ni", "2c", 0.5, 0.5, 0], ["Cm", "4j", 0.5, 0, 0.2958], ["O", "2d", 0.5, 0, 0.5], ["O", "8l", 0, 0.2374, 0.3535]], "relaxed_in": "r²SCAN+U (U = 2.4 eV on Ni)", "starting_structure": "a guess, made by putting other elements into another crystal's structure, with its cell estimated from like compounds, by learned potentials and a fit to DFT's volumes"}, "ground_state": {"method": "r²SCAN+U", "program": "our DFT code", "energy_above_hull_meV_per_atom": 0, "magnetic_order": "antiferromagnetic"}, "run_times": {"this_property": ["Our DFT code, r²SCAN+U single point with density of states, 2 runs (18 atoms, 100 k-points, 968-point k-mesh for the density of states, spin-polarised): 2.6 to 3.6 min each on 16 vCPUs (Intel Xeon).", "Of these, the runs added for the analysis of the shells (methods run: r²SCAN+U) used 41 vCPU-minutes.", "Of these, the runs added for the analysis of the band edges (methods run: r²SCAN+U) used 58 vCPU-minutes.", "A calculation may also rest on runs that weren't added for it."]}}